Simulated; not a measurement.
{"formula": "MnZrCl6", "space_group": "R-3", "property": "magnetic ground state among collinear orders", "method": {"name": "r²SCAN+U+rVV10 (U = 1.7 eV on Mn)", "program": "dft", "known_error": "On oxides and halides with a U in our tests, it told rightly whether a magnet has a net moment or is an antiferromagnet in 158 of 184, missed measured ordered moments by 0.3 μB on average, and gave an order to 10 of 11 that really have none. Its competing phases and elements may have used any of our builds. Put on one zero, their energies agreed within 0.13 meV per atom in nine of ten, but about one magnetic run in fifty ended in another state."}, "notes": ["The moments are spins alone, and a site's is that within a sphere whose radius is about 0.4 of its atom's shortest bond.", "In our tests on five chlorides and bromides, the gap in r²SCAN with a U was up to 1.5 eV too narrow."], "caution": "Some of these results are doubtful; see the notes after them.", "structure": {"cell": {"a": 6.213, "c": 17.171}, "sites": [["Mn", "3a", 0, 0, 0], ["Zr", "3b", 0, 0, 0.5], ["Cl", "18f", 0.0061, 0.3414, 0.2493]], "relaxed_in": "r²SCAN+U+rVV10 (U = 1.7 eV on Mn)", "starting_structure": "a calculated one from the Alexandria database"}, "values": {"magnetic_order": "antiferromagnetic", "kind_of_order_is_decided_in_this_method": true, "net_moment_μB_per_formula_unit": 0.0, "site_moments_μB": {"Mn": [4.49, -4.49]}, "list_of_orders": [{"order": "the ground state's order (spins opposed in none of the Mn–Mn pairs at 6.21 Å and all at 6.75 Å)", "energy_meV_per_magnetic_atom": -2.2}, {"order": "spins opposed in 2/3 of the Mn–Mn pairs at 6.21 Å and 1/3 at 6.75 Å", "energy_meV_per_magnetic_atom": -2.1}, {"order": "spins opposed in 2/3 of the Mn–Mn pairs at 6.21 Å and 2/3 at 6.75 Å", "energy_meV_per_magnetic_atom": -1.2}, {"order": "parallel spins", "energy_meV_per_magnetic_atom": 0}]}, "ground_state": {"method": "r²SCAN+U+rVV10", "program": "dft", "energy_above_hull_meV_per_atom": 23}, "notes_on_the_results": {"notes": ["By their coarse meshes of k-points, the list's energies can be several meV off.", "The crystal lies 23 meV per atom above another structure of this formula, one from our own calculations in space group R3.", "Spins are parallel out to 6.21 Å, and opposed in all of the Mn–Mn pairs at 6.75 Å and in all at 9.18 Å. The spins form alternating (001) layers, 5.7 Å apart. With its spins parallel, the net moment is 5.00 μB per formula unit, which counts the spin outside the spheres too.", "This is the lowest state found from four collinear starts. The list's distances and energies, per Mn, are from rougher runs with fewer k-points, on the structure relaxed from parallel spins. With the full k-points, and relaxed only where that promised a gain, this state lies 2.2 meV per Mn below parallel spins. Relaxing this order promised next to no gain, so its structure is the one to which the parallel start relaxed."]}}